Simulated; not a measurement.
{"formula": "CdIn4As4Se", "space_group": "R3m", "property": "electronic permittivity and Born charges", "method": {"name": "HSE06 perturbation theory, with the ions held, on the structure from r²SCAN+rVV10", "program": "dft", "known_error": "In our tests of HSE06 on 19 crystals without moments, the electronic permittivity was typically 2% from the measured one, and at worst 35% too low."}, "notes": ["The structure's stability wasn't tested in HSE06."], "caution": "Some of these results are doubtful; see the notes after them.", "structure": {"cell": {"a": 4.299, "c": 52.852}, "sites": [["Cd", "3a", 0, 0, 0], ["In", "3a", 0, 0, 0.1983], ["In", "3a", 0, 0, 0.3986], ["In", "3a", 0, 0, 0.5978], ["In", "3a", 0, 0, 0.7984], ["As", "3a", 0, 0, 0.049], ["As", "3a", 0, 0, 0.2484], ["As", "3a", 0, 0, 0.4488], ["As", "3a", 0, 0, 0.8486], ["Se", "3a", 0, 0, 0.6474]], "relaxed_in": "r²SCAN+rVV10", "starting_structure": "a calculated one, made by putting other elements into a structure from the Materials Project or the Crystallography Open Database and relaxing it with the learned potential PET-OMat"}, "values": {"electronic_permittivity": null, "refractive_index": null, "principal_refractive_indices": null, "birefringence": null, "reflectance_below_the_gap": null, "electronic_polarisability_Å3_per_formula_unit": null, "electronic_permittivity_tensor": null, "born_charges_e": null}, "ground_state": {"method": "r²SCAN+rVV10", "program": "dft", "energy_above_hull_meV_per_atom": 8, "magnetic_order": "none"}, "notes_on_the_results": {"notes": ["The numbers that follow are only as calculated, and are too unsure to count as results. The response to a field didn't converge with the k-points of our usual mesh, and no finer one was run.", "Electronic permittivity ε∞, with the ions held: 9.96 in the plane of a and b and 9.37 along c, with a mean of 9.76. Well below the gap and above the vibrations, the mean gives a refractive index of 3.124, and the birefringence is 0.095, with the lower index for a field along c.", "Born charges in e, as means over directions, with their range over an element's sites: Cd +2.31, In +2.50 to +2.85, As −2.51 to −2.43, Se −2.78.", "Where the gap without exact exchange is narrow or closed, as it is here, HSE06's electronic permittivity can be far off.", "The remaining notes are on the crystal's structure and ground state.", "In r²SCAN+rVV10, a gap as narrow as this crystal's is often half the real one, or less."]}, "run_times": {"this_property": ["HSE06 single point (10 atoms, 25 k-points): 18 s on 16 vCPUs (AMD EPYC).", "HSE06 DFPT permittivity and Born charges with their ground state (10 atoms, 25 k-points): 13 min on 16 vCPUs (AMD EPYC).", "Together these used 3.7 vCPU-hours."]}}